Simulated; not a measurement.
{"material": "amorphous Hf₄₃Ti₃₁Zr₂₆ oxide", "family": "amorphous high-κ oxides", "design": {"base": "Hf", "second": "Ti", "second_percent": 31, "third": "Zr", "third_percent": 26, "fourth": null, "fourth_percent": 0, "nitrogen": 0}, "nominal_atomic_percent": {"Hf": 14.33, "O": 66.67, "Ti": 10.33, "Zr": 8.67}, "method": "One cell of this glass, which learned potentials quenched from the melt and DFT then relaxed. One cell's values scatter about the glass's. Springs kept the hot anions from pairing. So fast a quench leaves more disorder than a real glass has, and the composition may really crystallise or unmix. VASP then calculated the cells in r²SCAN+rVV10 at one k-point, without spin. A cell counts as relaxed if no force is over 0.15 eV/Å. A learned potential proposes how the ions follow a strain or a field, and directions in which it slides are pinned. That can leave one cell's modulus a fifth too high. The moduli are Voigt's averages, an upper bound. Neighbours are counted within 1.32 times the cation's usual distance to its three nearest anions, and their means are over the cations. The mean bond length averages each kind of bond's median. The formation energy is from the elements' crystals and molecules, whose runs had their own cutoff and k-meshes, with no correction. The electrons' responses are plain r²SCAN's. The spectrum is of independent electrons on a finer mesh, with the empty bands raised by HSE06's shift. Tauc's line is fitted where α is 30,000 to 200,000 per cm, and no gap is given where it ends well below the cells' lowest transitions. The index is at 633 nm, from ε∞ in a finite field, with that spectrum's dispersion.", "check_against_measurements": {"summary": "Against measurements on dense films and bulk glasses of oxides and oxynitrides, this method's mean error, and its root-mean-square error in a change, were: density 1% low and 5% (45 cases); Young's modulus 18% low and 21% (29 cases); index 1% high and 3% (34 cases); dielectric constant κ 3% low and 37% (76 cases); Tauc gap 13% low and 23% (31 cases, and 1 with no value). Over amorphous materials of all sorts, they were 1% high and 2% for 50 bond lengths, and 1% high and 13% for 53 coordination numbers. No formation energy or thermal conductivity was compared.", "properties": {"density": {"bar": "met", "least_change_taken_as_resolved": "12%"}, "Young's modulus": {"bar": "missed, with an error in a change of 21% (23% among films), against a bar of 11% and 64% for predicting no change", "least_change_taken_as_resolved": "26%"}, "refractive index": {"bar": "missed, with an error in a change of 4.1% among films, against a bar of 3.5% and 19% for predicting no change", "least_change_taken_as_resolved": "7%"}, "dielectric constant κ": {"bar": "missed, with an error in a change of 37% (45% among films), against a bar of 15% and 90% for predicting no change", "least_change_taken_as_resolved": "57%"}, "Tauc gap": {"bar": "missed, with an error in a change of 23%, against a bar of 9% and 39% for predicting no change", "least_change_taken_as_resolved": "26%"}, "mean bond length": {"bar": "missed, with an error in a change of 2.7% among films, against a bar of 2% and 22% for predicting no change", "least_change_taken_as_resolved": "4%"}, "mean coordination number": {"bar": "missed, with an error in a change of 13% (15% among films), against a bar of 10% and 69% for predicting no change", "least_change_taken_as_resolved": "17%"}}}, "atoms_in_the_cell": {"Hf": 14, "O": 66, "Ti": 10, "Zr": 9}, "density_g_per_cm3": 6.323, "youngs_modulus_gpa": 96.29, "mean_coordination": 5.879, "mean_bond_length_angstrom": 2.047, "formation_energy_ev_per_atom": -3.555, "static_dielectric_constant": 18.95, "refractive_index": 2.127, "tauc_gap_ev": 4.553, "bulk_modulus_gpa": 101.249, "shear_modulus_gpa": 35.889, "electronic_dielectric_constant": 4.358, "hse06_gap_between_levels_at_gamma_ev": 4.744, "failures": [], "structure_from_the_learned_potential": {"cubic_cell_side_angstrom": 10.865, "positions_angstrom": {"Hf": [[8.89, 4.763, 2.458], [0.443, 7.216, 3.596], [9.534, 2.728, 10.632], [0.259, 3.569, 7.529], [6.158, 9.486, 3.015], [8.081, 5.252, 8.97], [0.95, 1.962, 1.712], [2.397, 4.362, 0.368], [2.042, 1.076, 8.495], [5.104, 2.706, 9.381], [1.89, 4.136, 3.997], [8.508, 1.333, 2.561], [3.461, 8.05, 1.497], [7.407, 0.184, 10.646]], "O": [[7.794, 9.554, 6.132], [2.779, 1.311, 6.574], [10.595, 8.548, 0.221], [7.604, 0.045, 4.012], [1.37, 4.272, 2.072], [10.293, 0.577, 1.056], [1.756, 7.347, 7.96], [3.635, 8.196, 6.008], [7.475, 10.409, 1.651], [4.46, 4.121, 10.587], [9.656, 6.499, 9.09], [4.903, 3.079, 7.438], [0.614, 10.784, 9.449], [2.108, 10.495, 4.737], [3.449, 1.445, 9.817], [1.974, 0.169, 1.197], [8.937, 0.944, 9.552], [10.759, 5.401, 6.903], [5.052, 7.548, 2.841], [1.219, 5.689, 10.363], [7.902, 1.998, 0.721], [5.335, 0.06, 7.043], [1.461, 2.106, 3.608], [7.23, 8.05, 3.984], [10.004, 8.763, 3.678], [7.529, 3.004, 3.151], [4.601, 7.947, 8.585], [9.154, 7.071, 5.955], [10.031, 0.74, 3.881], [2.746, 10.051, 7.946], [2.934, 2.539, 1.319], [5.334, 4.669, 2.926], [7.773, 4.998, 6.961], [5.152, 1.665, 2.55], [1.717, 8.067, 2.397], [10.451, 10.341, 6.005], [5.242, 10.224, 4.63], [7.248, 7.17, 8.157], [5.664, 1.096, 10.554], [3.399, 5.973, 1.185], [9.895, 2.93, 2.02], [10.1, 6.386, 2.084], [0.832, 7.664, 5.607], [3.071, 5.184, 6.673], [1.289, 3.281, 5.761], [9.354, 3.291, 6.032], [7.004, 3.268, 8.932], [9.543, 3.621, 8.786], [0.22, 1.472, 7.407], [2.246, 6.115, 4.265], [6.937, 9.353, 9.751], [5.22, 7.586, 0.319], [6.555, 5.833, 10.09], [2.579, 8.761, 10.597], [3.745, 3.398, 4.698], [7.249, 5.882, 1.901], [9.057, 4.745, 0.207], [7.99, 1.072, 7.022], [2.109, 3.205, 8.284], [9.739, 8.994, 8.246], [5.835, 6.352, 5.408], [4.489, 9.876, 1.795], [6.288, 2.184, 5.331], [10.603, 5.054, 4.135], [8.015, 5.352, 4.251], [0.714, 2.829, 10.695]], "Ti": [[0.558, 10.13, 0.281], [6.612, 0.22, 5.862], [6.118, 7.77, 9.55], [3.305, 3.389, 6.542], [2.909, 8.47, 8.838], [6.308, 6.364, 3.691], [9.25, 9.998, 4.651], [9.361, 5.087, 5.552], [2.507, 6.835, 6.019], [5.628, 2.969, 3.636]], "Zr": [[3.637, 10.223, 5.963], [3.976, 0.872, 1.008], [9.623, 0.008, 7.876], [7.256, 7.544, 6.204], [10.468, 6.546, 0.079], [0.883, 1.046, 5.238], [5.454, 5.626, 0.927], [7.377, 2.997, 6.856], [10.611, 7.462, 7.4]]}}, "structure_relaxed_by_dft": {"cubic_cell_side_angstrom": 10.843, "positions_angstrom": {"Hf": [[8.845, 4.736, 2.436], [0.425, 7.196, 3.585], [9.495, 2.721, 10.605], [0.281, 3.574, 7.545], [6.142, 9.455, 3.014], [8.061, 5.254, 8.97], [0.939, 1.959, 1.699], [2.396, 4.352, 0.355], [2.043, 1.075, 8.499], [5.094, 2.705, 9.37], [1.853, 4.134, 3.986], [8.478, 1.327, 2.582], [3.416, 8.047, 1.48], [7.4, 0.176, 10.649]], "O": [[7.769, 9.512, 6.132], [2.788, 1.323, 6.575], [10.541, 8.534, 0.211], [7.585, 0.039, 4.019], [1.346, 4.24, 2.047], [10.254, 0.559, 1.065], [1.783, 7.33, 7.913], [3.643, 8.198, 5.931], [7.457, 10.36, 1.67], [4.458, 4.134, 10.564], [9.647, 6.481, 9.067], [4.917, 3.068, 7.427], [0.609, 10.769, 9.449], [2.109, 10.497, 4.726], [3.455, 1.439, 9.808], [1.974, 0.175, 1.198], [8.905, 0.953, 9.537], [10.774, 5.392, 6.876], [5.051, 7.48, 2.758], [1.199, 5.659, 10.312], [7.88, 1.979, 0.743], [5.336, 0.071, 7.059], [1.429, 2.119, 3.601], [7.175, 8.007, 3.992], [9.956, 8.737, 3.671], [7.515, 3.014, 3.15], [4.607, 7.996, 8.486], [9.152, 7.053, 5.941], [10.01, 0.736, 3.883], [2.714, 10.031, 7.921], [2.935, 2.538, 1.32], [5.305, 4.644, 2.919], [7.792, 4.984, 6.949], [5.164, 1.64, 2.563], [1.65, 8.073, 2.352], [10.438, 10.324, 6.008], [5.242, 10.208, 4.633], [7.245, 7.147, 8.135], [5.667, 1.094, 10.538], [3.342, 5.969, 1.186], [9.865, 2.917, 2.0], [10.063, 6.353, 2.088], [0.843, 7.651, 5.576], [3.075, 5.18, 6.624], [1.309, 3.269, 5.772], [9.369, 3.275, 6.035], [7.001, 3.279, 8.944], [9.525, 3.634, 8.77], [0.235, 1.484, 7.42], [2.249, 6.119, 4.207], [6.949, 9.319, 9.751], [5.111, 7.587, 0.243], [6.542, 5.867, 10.088], [2.54, 8.756, 10.567], [3.739, 3.375, 4.681], [7.215, 5.854, 1.901], [9.011, 4.736, 0.207], [8.01, 1.064, 6.991], [2.14, 3.212, 8.286], [9.764, 8.975, 8.256], [5.805, 6.29, 5.399], [4.469, 9.842, 1.813], [6.292, 2.177, 5.33], [10.627, 5.029, 4.14], [8.019, 5.353, 4.247], [0.698, 2.793, 10.643]], "Ti": [[0.555, 10.097, 0.297], [6.613, 0.213, 5.866], [6.097, 7.765, 9.499], [3.322, 3.38, 6.52], [2.908, 8.456, 8.809], [6.269, 6.316, 3.678], [9.237, 9.98, 4.655], [9.364, 5.066, 5.541], [2.525, 6.829, 5.967], [5.606, 2.961, 3.648]], "Zr": [[3.639, 10.226, 5.957], [3.973, 0.867, 1.014], [9.634, 0.011, 7.888], [7.24, 7.492, 6.174], [10.439, 6.533, 0.086], [0.88, 1.068, 5.241], [5.41, 5.665, 0.926], [7.378, 2.988, 6.867], [10.607, 7.439, 7.382]]}}, "run_times": ["melt and quench on the learned potential PET-MAD-S 1.6 (with VASP's single points, to correct its pressure), 6 runs (96 to 102 atoms): 3,322 to 6,301 s each on 4 vCPUs (AMD EPYC, Intel Xeon).", "r²SCAN+rVV10 relaxation in VASP, 6 runs (96 to 102 atoms): 297 to 2,349 s each on 16 vCPUs (AMD EPYC, Intel Xeon).", "r²SCAN response to a field in VASP, 4 runs (96 to 99 atoms): 990 to 2,357 s each on 16 vCPUs (AMD EPYC).", "r²SCAN+rVV10 force constants in VASP, 4 runs (96 to 99 atoms): 445 to 1,026 s each on 16 vCPUs (AMD EPYC, Intel Xeon).", "r²SCAN+rVV10 elastic constants in VASP, 6 runs (96 to 102 atoms): 810 to 2,292 s each on 16 vCPUs (AMD EPYC, Intel Xeon).", "HSE06 levels in VASP, 4 runs (96 to 99 atoms): 178 to 332 s each on 16 vCPUs (AMD EPYC, Intel Xeon).", "r²SCAN optical spectrum in VASP, 4 runs (96 to 99 atoms): 481 to 951 s each on 16 vCPUs (AMD EPYC, Intel Xeon)."]}